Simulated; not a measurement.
{"formula": "Cs2Sr2NpS6", "space_group": "C2/m", "property": "refractive index and optical absorption", "method": {"name": "r²SCAN+rVV10 by independent particles, moved to HSE06's gap, without excitons, local fields, phonons or spin–orbit coupling", "program": "dft", "known_error": "We have no test on magnets, and in our tests on 54 other crystals with direct gaps over 1.2 eV, it missed the refractive index measured below the gap by 3% on average."}, "notes": ["In a magnet one shift for all transitions is crude, and those within an ion's own shell, which colour many such crystals, are missing. With Np, spin–orbit coupling could lower the edge by anything from almost nothing to about 1.2 eV, and no value from this spectrum is corrected for that. If p, d or f levels of Np form a band edge, spin–orbit coupling mixes them, which can brighten a weak or forbidden transition, though not one that parity forbids, and can shrink the spread between polarisations. r²SCAN+rVV10 misplaces the f levels of Np, so the transitions from or to them are unreliable.", "Spin–orbit coupling, which is left out, splits a partly filled f shell, and may change the gap and this spectrum markedly.", "The onsets share the error of HSE06's gap. We have no test on such magnets, and in our tests on four magnetic dioxides of actinides HSE06 missed the measured gap by 0.3 eV on average.", "The remaining notes are on the crystal's structure and ground state.", "A partly filled 5f shell has several states in r²SCAN, and a calculation can end in one that is up to 0.1 eV per atom above the lowest, with another gap and another ranking of the magnetic orders.", "The ground state's moments on neptunium are the spins alone, without the orbital moments that spin–orbit coupling brings. The real moments on neptunium, and their order, may be quite different, or they may vanish.", "r²SCAN puts the filled 5f levels of neptunium too high and the empty ones too low, so the real gap may be much wider than r²SCAN's.", "r²SCAN+rVV10 can choose the wrong magnetic order, or give one to a crystal that really has none."], "structure": {"cell": {"a": 7.309, "b": 12.405, "c": 8.441, "beta": 107.63}, "sites": [["Cs", "4g", 0, 0.1774, 0], ["Sr", "4h", 0, 0.3351, 0.5], ["Np", "2c", 0, 0, 0.5], ["S", "4i", 0.2222, 0, 0.3164], ["S", "8j", 0.2095, 0.1462, 0.6828]], "relaxed_in": "r²SCAN+rVV10", "starting_structure": "a calculated one from the Alexandria database"}, "values": {"refractive_index_at_long_wavelengths": 2.23, "electronic_permittivity": 4.98, "refractive_index_at_589_nm": 2.92, "refractive_index_at_589_nm_by_polarisation": {"at 13° from c": 2.59, "at 40° from a": 2.94, "at 41° from b": 3.21}, "birefringence_at_long_wavelengths": 0.093, "birefringence_at_589_nm": 0.619, "abbe_number": null, "onset_of_direct_absorption_at_1_per_μm_eV": 1.94, "onset_above_band_gap_eV": 0.15, "onset_of_direct_absorption_at_10_per_μm_eV": 2.1, "direct_absorption_at_589_nm_per_μm": 11, "efficiency_of_an_ideal_solar_cell_0.5_μm_thick_by_direct_absorption_percent": 22.9}, "ground_state": {"method": "r²SCAN+rVV10", "program": "dft", "energy_above_hull_meV_per_atom": 81, "magnetic_order": "antiferromagnetic"}, "notes_on_the_results": {"notes": ["Every transition is moved up by 0.48 eV, which makes the least direct gap 1.80 eV, as in HSE06. That is also its band gap, to within 0.02 eV.", "The transition across r²SCAN+rVV10's least direct gap is weak: its Kane energy 2|p|²/m is 0.02 eV, as a mean over polarisations. The first transition at that point whose mean Kane energy is 1 eV or more lies 1.99 eV higher.", "Some polarisation reaches 1 per μm at 1.87 eV, and at 1.99 eV all of them do, a spread of 0.13 eV. The first polarisation lies at 34° from c and the last at 27° from a, 75° apart.", "Up to 9 eV, the mean ε₂, smoothed by 0.1 eV, has 5 peaks, of which the lowest in energy and the most prominent are 3.5 at 2.4 eV, 2.8 at 3.3 eV, 6.7 at 4.0 eV and 3.4 at 5.2 eV.", "Light of 589 nm lies above the direct gap, so the index there is the real part of a complex one, which we haven't tested and which can change fast with the wavelength. The mean index doesn't rise from 656 nm to 486, where it is 2.63 and 2.12, so it has no Abbe number.", "Sunlight (AM1.5G) offers 20.1 mA/cm² above the band gap of 1.78 eV, of which a film 500 nm thick on a mirror, with no reflection at its front, absorbs 16.8. With only the radiative loss of a perfect absorber with that gap, a film's efficiency would be 22.9%.", "The remaining notes are on the crystal's structure and ground state.", "The spins lie 7.2 Å or more apart and hardly couple, so they would be paramagnetic at all but the lowest temperatures."]}, "run_times": {"this_property": ["HSE06 single point with band energies (22 atoms, 12 k-points, bands at 7 k-points, spin-polarised): 17 min on 32 vCPUs (Intel Xeon).", "PBEsol+U single point, 2 runs (22 atoms, 4 k-points, spin-polarised): 29 to 32 s each on 4 vCPUs (Intel Xeon).", "PBEsol+U search for the lowest filling of the orbitals (22 atoms, 4 k-points, spin-polarised, light settings): 22 s on 4 vCPUs (Intel Xeon).", "HSE06 single point (22 atoms, 12 k-points, spin-polarised): 8.5 min on 32 vCPUs (Intel Xeon).", "r²SCAN+rVV10 single point with independent-particle optics, 2 runs (22 atoms, 64 k-points, spin-polarised): 3.0 min (1 k-point for the optics, 80 empty bands) and 90 min (169 empty bands, k·p interpolation between the k-points) on 16 vCPUs (Intel Xeon).", "Together these used 38 vCPU-hours."]}}